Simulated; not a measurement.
{"formula": "UNi5", "space_group": "F-43m", "property": "relaxed structure and formation energy", "method": {"name": "r²SCAN", "program": "dft", "known_error": "On compounds of Pa to Cm in our tests, with or without rVV10, it missed over 50 measured formation enthalpies by 0.07 to 0.08 eV per atom and 147 volumes by 2.2% on average."}, "notes": ["A learned potential took the relaxation's first steps, and DFT finished it. No distortion of lower symmetry was looked for, except any that an order of spins or orbitals brings, so the crystal may be unstable against one.", "The values with spin–orbit coupling rest on a further run, with no atom moved and the spins started along c. All the others leave it out. With Pa to Cm we haven't tested the coupling's effect on the formation energy, which can differ much between functionals.", "The hull is built from a list of measured and predicted phases of these elements, in the same method. Most of those were relaxed by a learned potential and then loosely by DFT, which in a few left the potential's cell as it was.", "In our tests the cohesive energies of 22 transition metals missed by 0.4 eV per atom on average, and a compound carries its elements' errors in proportion.", "In our tests the cohesive energies of Th to Cm missed by up to 1 eV per atom.", "The states at the Fermi level are averaged over about 0.1 eV.", "A label such as Ni1 counts that element's sites, in the structure's order.", "A real form can lie above another if it is made at high pressure or temperature. DFT can also misrank two forms, as r²SCAN puts rutile above anatase, and hcp Co above bcc.", "A partly filled 5f shell has several states in r²SCAN, and a calculation can end in one that is up to 0.1 eV per atom above the lowest, with another gap and another ranking of the magnetic orders. In our tests, r²SCAN's volumes for metals with moments on uranium ran from 4% too small to 7% too large.", "The moments on uranium are the spins alone, without the orbital moment, which opposes the spin and is usually as large or larger. The real moments on uranium, and their order, may be quite different, and in many such metals they vanish.", "Uranium has no stable isotope, so this crystal is radioactive.", "DFT can miss strong correlation in the 5f bands of uranium, so the real states at the Fermi level may be quite different.", "r²SCAN can give a metal moments that are too large, or that the real one lacks, and can choose the wrong order."], "structure": {"cell": {"a": 6.705}, "sites": [["U", "4a", 0, 0, 0], ["Ni", "4c", 0.25, 0.25, 0.25], ["Ni", "16e", 0.6241, 0.6241, 0.6241]], "relaxed_in": "r²SCAN", "before_relaxation": {"source": "a calculated one from the Materials Project", "space_group": "F-43m", "cell": {"a": 6.69}, "sites": [["U", "4a", 0, 0, 0], ["Ni", "4c", 0.25, 0.25, 0.25], ["Ni", "16e", 0.6241, 0.6241, 0.6241]]}}, "values": {"formation_energy_eV_per_atom": -0.212, "energy_above_hull_meV_per_atom": 6, "cohesive_energy_eV_per_atom": 5.0, "band_gap_eV": 0.0, "states_at_fermi_level_per_eV_per_atom": 0.6, "unenhanced_sommerfeld_coefficient_mJ_per_K2_per_mol_of_atoms": 1.41, "density_g_per_cm3": 11.71, "volume_Å3_per_atom": 12.56, "magnetic_order": "ferrimagnetic", "kind_of_order_is_decided_in_this_method": true, "net_moment_μB_per_formula_unit": 0.11, "formation_energy_with_spin_orbit_eV_per_atom": -0.258, "band_gap_with_spin_orbit_eV": 0.0, "states_at_fermi_level_with_spin_orbit_per_eV_per_atom": 0.7, "dimensions_of_bonding": 3, "is_polar": false, "nearest_neighbours_Å": {"Ni–Ni": 2.35, "U–Ni": 2.78}, "neighbours": {"U": "16 Ni (12 at 2.78 and 4 at 2.90 Å)", "Ni1": "12 Ni at 2.78 Å and 4 U at 2.90 Å", "Ni2": "9 Ni (3 at 2.35, 3 at 2.39 and 3 at 2.78 Å) and 3 U at 2.78 Å [icosahedron]"}, "lowest_mixture_of_other_formulas": [{"formula": "UNi4", "space_group": "C2/m", "share_of_atoms": 0.833, "formation_energy_eV_per_atom": -0.24, "structure_is_by_analogy": true}, {"formula": "Ni", "share_of_atoms": 0.167}], "energy_above_that_mixture_meV_per_atom": -12}, "measured": ["Measured: density 11.31 g/cm³ (face-centered cubic).", "Measured: formation enthalpy -237.2 kJ/mol, or -0.4098 eV/atom (295 K, solution calorimetry in liquid aluminium).", "Measured: formation enthalpy -237.2 kJ/mol (295 K, solution calorimetry in liquid aluminium)."], "notes_on_the_results": {"notes": ["The formation energy is relative to α-U and ferromagnetic fcc Ni.", "The crystal lies 6 meV per atom above another structure of this formula, one built by analogy with a form of NpNi₅, in space group P6/mmm. That structure has a formation energy of −0.218 eV per atom and 13.1 Å³ per atom, and is listed with 6 atoms in its primitive cell. On its own mesh of k-points, that structure's gap is zero in r²SCAN.", "The relaxed crystal is itself among the listed phases, and the Materials Project or the COD lists a sample in its space group.", "Spin–orbit coupling takes its largest spin moment from 0.75 to 0.46 μB."]}, "run_times": {"relaxation_and_ground_state": ["r²SCAN single point, 7 runs: from 10 s (6 atoms, 9×9×9 k-mesh, light settings) to 16 min (12 atoms, 432 k-points, spin-polarised, light settings) on 4 vCPUs (AMD EPYC), summing to 19 min.", "r²SCAN single point, 3 runs (spin-polarised, light settings): from 77 s (12 atoms, 432 k-points) to 8.6 min (24 atoms, 216 k-points) on 16 vCPUs (AMD EPYC), summing to 14 min.", "r²SCAN relaxation, 2 runs (6 atoms, 8×8×8 k-mesh, 4 steps): 30 s and 92 s (spin-polarised) on 4 vCPUs (AMD EPYC).", "r²SCAN single point with band energies (6 atoms, 11×11×11 k-mesh, bands at 108 k-points, spin-polarised): 2.1 min on 4 vCPUs (AMD EPYC).", "r²SCAN single point with density of states (6 atoms, 6×6×6 k-mesh, 12×12×12 k-mesh for the density of states, spin-polarised): 41 s on 4 vCPUs (AMD EPYC).", "r²SCAN+SOC single point with density of states (6 atoms, 6×6×6 k-mesh, 12×12×12 k-mesh for the density of states): 75 s on 16 vCPUs (AMD EPYC).", "Together these used 5.8 vCPU-hours."]}}